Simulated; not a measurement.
{"material": "amorphous Si₁₁Sb₉S₈₀", "family": "chalcogenide glasses", "design": {"Ge": 0, "As": 0, "Sb": 9, "Si": 11, "Ga": 0, "chalcogens": {"S": 100}}, "nominal_atomic_percent": {"Si": 11, "Sb": 9, "S": 80.0}, "method": "Two learned potentials were used, both NEPs fitted to r²SCAN-D3. The second is the first, fitted further with 1,739 structures of Sb with S, Se or Te. The first cooled 16 melts of about 400 atoms from 1400 K at 0.5 K/ps in LAMMPS. The second cooled 16 melts of about 400 atoms from 1400 K at 0.5 K/ps in LAMMPS. The melts were cooled under 0.1 GPa, which was then released. The density and the number density are the first potential's, at 300 K, over the 16 of its glasses that stayed amorphous. The neighbours are the second's, at 300 K, over the 16 of its own that stayed amorphous, and its density is given apart, as that hasn't been compared with measurements. The mean coordination counts an atom's neighbours, which lie within 1.18 times the sum of the covalent radii. The neighbours are counted in the same way. The rest are means over small cells of about 81 atoms, which the second potential quenched faster, at its own density. r²SCAN-D3 in the DFT code relaxed the atoms without spin, with the volume held, and HSE06 was run on the result. A gap lies between a cell's highest filled and lowest empty levels at Γ. The gap without tail states leaves about four orbitals per hundred atoms out of each band. The formation energy is from the elements' crystals, with no correction. The quench is many orders of magnitude faster than any real melt's, and the glass has no hydrogen or pores, so a deposited film may be denser or lighter. This composition may crystallise or unmix when it is really melted. The potentials' structures are approximate, which can leave the gaps a little too narrow, and the second's haven't been compared with measurements. No glass with Sb and without Ge was compared with measurements. In such selenides the first potential has given Sb four Se at 2.72 Å, where measured Ge–Ga–Sb–Se glasses have three at 2.58 Å, so its network, and with it the density, may be an artefact.", "check_against_measurements": {"summary": "This method's density was compared with 44 bulk chalcogenide glasses. It was 5% low on average and 12% low at worst, and a change between any two was off by 4.4% (root mean square). Between like glasses of one series it did no better than keeping the volume of an atom constant. The error follows the composition, for a reason that is unchecked. Ge–As–Se glasses with at most 25% Ge and at least 60% Se were 6 to 10% too light and GeS₂ 12%, while selenides with 33 to 40% Ge were within 2%, glasses with Ga within about 3%, and tellurides 0 to 5% too light. The number density is the same quantity over the known mean mass, so it has the same errors. No deposited film was compared, and nor was any gap, formation energy or coordination number.", "properties": {"density": {"bar": "met", "least_change_taken_as_resolved": "13%"}, "number density": {"bar": "met", "least_change_taken_as_resolved": "13%"}}}, "density_g_per_cm3": {"mean": 2.317, "standard_error": 0.006}, "atoms_per_nm3": {"mean": 35.146, "standard_error": 0.094}, "mean_coordination": {"mean": 2.316, "standard_error": 0.001}, "formation_energy_ev_per_atom": {"mean": -0.229, "standard_error": 0.003}, "r2scan_gap_ev": null, "r2scan_gap_without_tail_states_ev": {"mean": 2.506, "standard_error": 0.011}, "hse06_gap_ev": null, "hse06_gap_without_tail_states_ev": {"mean": 3.223, "standard_error": 0.014}, "each_glass_density_g_per_cm3": [2.314, 2.342, 2.254, 2.335, 2.311, 2.286, 2.331, 2.298, 2.346, 2.325, 2.332, 2.351, 2.326, 2.301, 2.31, 2.305], "neighbours": {"Sb": {"S": {"number": 3.049, "distance_angstrom": 2.488}}, "Si": {"Si": {"number": 0.028, "distance_angstrom": 2.598}, "S": {"number": 4.0, "distance_angstrom": 2.13}}, "S": {"Sb": {"number": 0.343, "distance_angstrom": 2.488}, "Si": {"number": 0.55, "distance_angstrom": 2.13}, "S": {"number": 1.105, "distance_angstrom": 2.058}}}, "small_cells": {"asked": 6, "relaxed": 6, "with_hse06": 6, "whose_relaxation_ended_early": 0, "with_crystalline_order": 0}, "second_potentials_density_g_per_cm3": {"mean": 2.321, "standard_error": 0.004}, "notes_on_the_results": {"why_null": "Values of r2scan_gap_ev and hse06_gap_ev that aren't known to be sound are left out."}, "run_times": ["the first learned potential's quench at 0.5 K/ps in LAMMPS, 4 melts to a run, 4 runs (400 atoms): 7,112 to 7,211 s each on 4 vCPUs (AMD EPYC).", "the second learned potential's quench at 0.5 K/ps in LAMMPS, 16 melts to a run: 6,176 s on 16 vCPUs (AMD EPYC).", "the second learned potential's quench of small cells in LAMMPS, 6 cells to a run: 150 s on 8 vCPUs (AMD EPYC).", "r²SCAN-D3 relaxation of the atoms in the DFT code, 6 cells to a run: 359 s on 16 vCPUs (Intel Xeon).", "HSE06 single point, 6 cells to a run: 82 s on 16 vCPUs (AMD EPYC).", "r²SCAN-D3 single point, 6 cells to a run: 29 s on 16 vCPUs (AMD EPYC)."]}